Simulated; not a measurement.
{"formula": "Ba3Ta2O8", "space_group": "R-3m", "property": "spin–orbit splittings at the band edges", "method": {"name": "r²SCAN with spin–orbit coupling", "program": "dft", "known_error": "In our tests on 11 semiconductors with no atom heavier than tellurium, r²SCAN's split-off energies were typically 5% under the measured ones (in Carrier and Wei, arXiv:cond-mat/0403409), while its gaps are usually too narrow, and its spin splittings have had only one test against measurement (Sakano et al., arXiv:1205.3005)."}, "notes": ["The bands, and so the gap, were made self-consistent with spin–orbit coupling, with no atom moved.", "The crystal has an inversion, which with time reversal keeps every level twofold, so no band's spins are split.", "Coordinates of k are in the reciprocal axes of the conventional cell.", "The remaining notes are on the crystal's structure and ground state.", "In a wide-gap oxide of Ti, V, Nb, Ta, Mo or W, the gap in r²SCAN is typically 0 to 15% below the measured edge of absorption, by our tests."], "structure": {"cell": {"a": 6.073, "c": 21.344}, "sites": [["Ba", "3a", 0, 0, 0], ["Ba", "6c", 0, 0, 0.199], ["Ta", "6c", 0, 0, 0.4055], ["O", "6c", 0, 0, 0.3193], ["O", "18h", 0.1662, 0.8338, 0.5656]], "relaxed_in": "r²SCAN", "starting_structure": "a calculated one, made by putting other elements into a structure from the Materials Project or the Crystallography Open Database and relaxing it with the learned potential PET-OMat"}, "values": {"r²SCAN_gap_without_the_coupling_eV": 5.22, "r²SCAN_gap_with_the_coupling_eV": 5.21, "valence_top_at": "zone-boundary point k = (0, 0, 1.5)", "conduction_bottom_at": "Γ", "valence_spin_splitting_meV": 0, "valence_spin_splitting_coefficient_α_eV_Å": 0, "conduction_spin_splitting_meV": 0, "conduction_spin_splitting_coefficient_α_eV_Å": 0}, "ground_state": {"method": "r²SCAN", "program": "dft", "energy_above_hull_meV_per_atom": 51, "magnetic_order": "none"}, "notes_on_the_results": {"notes": ["Without the coupling, neither edge is a threefold level that lies clear of the other bands, so no split-off energy is given."]}, "run_times": {"this_property": ["r²SCAN+SOC single point with band energies (13 atoms, 50 k-points, with a search for the band edges over many further k-points): 13 s on 16 vCPUs (AMD EPYC)."]}}